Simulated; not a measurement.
{"formula": "YCrTeO6", "space_group": "P-31c", "property": "surface energy and band edges", "of": {"face": "(1 0 -1 0)", "termination": "Cr (out of CrTe), with half a plane of O at 0.14 Å, half a plane of O at 1.38 Å, Te (out of CrTe) at 1.48 Å and Y2O4 at 2.96 Å beneath it as cut"}, "method": {"name": "r²SCAN+U (U = 1 eV on Cr) on a slab", "program": "dft", "known_error": "Magnets with a gap are untested, and on ten faces of other crystals ionisation energies were on average 0.8 eV too low in r²SCAN and 0.4 eV off in HSE06, and up to 1.7 and 1.1 too low. No slab in those tests had a U."}, "notes": ["The slab was started in the crystal's magnetic order, and no other was tried at the face.", "The band edges are the crystal's own, and leave out the face's states in the gap.", "The moments are sizes, for each element's outermost atoms, however deep those lie. Each is within a sphere whose radius is about 0.4 of its atom's shortest bond, so a change in that bond at the face changes the value by that alone.", "The cut isn't flat, but goes round some atoms.", "The cut breaks 8.0 Cr–O (1.99 Å) and 8.0 Y–O (2.30 Å) bonds per nm², for the two new faces together.", "With a U, the d or f electrons at a face may have several states, and no other was sought.", "The slab is bare and stoichiometric. A learned potential (PET-OMat) chose its cut and starting positions, from which r²SCAN+U relaxed it, with its middle held. A reconstruction may have been missed.", "The values leave out spin–orbit coupling.", "The remaining notes are on the crystal's structure and ground state.", "In our tests on oxides, the gap in r²SCAN with a U missed measured ones by 0.5 eV on average, and was about as often too wide as too narrow.", "r²SCAN+U can choose the wrong magnetic order, or give one to a crystal that really has none."], "caution": "The crystal's structure or ground state is in some doubt; see the notes after the results.", "values": {"surface_energy_J_per_m2": 1.5, "ionisation_energy_eV": 5.85, "electron_affinity_eV": 2.62, "gap_at_face_eV": 2.05, "filled_surface_states_above_valence_top_eV": 0.13, "empty_surface_states_below_conduction_bottom_eV": 1.06, "tensile_surface_stress_averaged_over_directions_N_per_m": -0.3, "outer_atoms_move_out_from_slab_middle_A": {"Cr": -0.25}, "moment_within_spheres_of_topmost_atoms_μB": {"Cr": 2.3}, "their_moment_within_spheres_in_the_crystal_μB": {"Cr": 2.42}}, "structure": {"cell": {"a": 5.121, "c": 9.728}, "sites": [["Y", "2b", 0, 0, 0], ["Cr", "2c", "1/3", "2/3", 0.25], ["Te", "2d", "2/3", "1/3", 0.25], ["O", "12i", 0.009, 0.3655, 0.6403]], "relaxed_in": "r²SCAN+U (U = 1 eV on Cr)", "starting_structure": "a calculated one from the Materials Project", "slab": {"atoms": 108, "thickness_A": 26.6, "surface_cell": {"a": 5.12, "b": 9.73, "gamma": 90.0}}}, "ground_state": {"method": "r²SCAN+U", "program": "dft", "energy_above_hull_meV_per_atom": 0, "magnetic_order": "antiferromagnetic"}, "notes_on_the_results": {"notes": ["A calculation of the band edges in HSE06 failed.", "The remaining notes are on the crystal's structure and ground state.", "Learned potentials relaxed some other structures of this formula and put them higher, and DFT didn't calculate them, so one may still be lower."]}, "run_times": {"this_property": ["The learned potential PET-OMat, first guess at the structure, which DFT may not use (36 atoms): 14 s on 4 vCPUs (AMD EPYC).", "The learned potential PET-OMat, screening and relaxations of candidate slabs, 4 runs: from 88 s (at most 96 atoms, 1 face) to 11 min (at most 200 atoms, 8 faces) on 16 vCPUs (Intel Xeon), summing to 17 min.", "r²SCAN+U relaxation in a fixed cell, 6 runs (spin-polarised, cell with vacuum): from 87 s (72 atoms, 8 k-points, 5 steps) to 4.1 min (108 atoms, 10 k-points, 6 steps) on 16 vCPUs (AMD EPYC), summing to 14 min.", "r²SCAN+U single point, 12 runs (spin-polarised): from 17 s (36 atoms, 36 k-points) to 3.0 min (108 atoms, 18 k-points, cell with vacuum) on 16 vCPUs (AMD EPYC), summing to 14 min.", "r²SCAN+U single point with band energies, 5 runs (spin-polarised): from 13 s (36 atoms, 18 k-points, bands at 1 k-point) to 4.8 min (108 atoms, 18 k-points, bands at 22 k-points, cell with vacuum) on 16 vCPUs (AMD EPYC), summing to 14 min.", "HSE06 single point with band energies (36 atoms, 18 k-points, bands at 4 k-points, spin-polarised): 2.0 min on 16 vCPUs (AMD EPYC).", "HSE06 single point (72 atoms, 8 k-points, spin-polarised, cell with vacuum): 1.8 h on 32 vCPUs (AMD EPYC).", "HSE06 single point, unfinished, 2 runs (72 atoms, 6 k-points, spin-polarised, cell with vacuum): 6.0 h each on 16 vCPUs (AMD EPYC).", "Together these used 266 vCPU-hours.", "These runs were for 3 cuts of its faces together."]}}